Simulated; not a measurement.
{"formula": "MgZnO2", "space_group": "Pmc2_1", "property": "Bader charges", "method": {"name": "r²SCAN, with Bader's analysis of the density", "program": "our DFT code", "known_error": "In our tests on over 100 crystals, our DFT code's and VASP's mean charges of an element differed by 0.01 e in the median, and by about 0.3 e at most, in perchlorates, where our DFT code's match a calculation with all the electrons."}, "notes": ["A Bader charge is not an oxidation state: in a salt it's usually smaller, and in an alloy it also counts how the atoms share the space.", "Our own script averages the atoms' charges, and gives any maximum of the density on a bond between two like atoms of a non-metal or metalloid to those atoms.", "The remaining notes are on the crystal's structure and ground state.", "The gap in r²SCAN is typically 20 to 30% too narrow, by our tests."], "values": {"mean_charges_e": {"Mg": 1.73, "Zn": 1.26, "O": -1.5}, "mean_basin_volumes_Å3": {"Mg": 5.0, "Zn": 10.7, "O": 15.7}}, "structure": {"cell": {"a": 3.265, "b": 5.614, "c": 5.153}, "sites": [["Mg", "2a", 0, 0.1706, 0], ["Zn", "2b", 0.5, 0.3329, 0.5002], ["O", "2a", 0, 0.1638, 0.6163], ["O", "2b", 0.5, 0.3324, 0.1146]], "relaxed_in": "r²SCAN", "starting_structure": "an ordered model of a disordered alloy, made by putting other elements into a structure from the Materials Project or the Crystallography Open Database and relaxing it with the learned potential PET-OMat"}, "ground_state": {"method": "r²SCAN", "program": "our DFT code", "energy_above_hull_meV_per_atom": 51, "magnetic_order": "none"}, "run_times": {"this_property": ["Our DFT code, r²SCAN single point with Bader charges (8 atoms, 400 k-points): 13 s on 4 vCPUs (AMD EPYC)."]}}